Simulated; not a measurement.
{"formula": "La2PdPtO6", "space_group": "C2/m", "property": "band gap under pressure", "method": {"name": "r²SCAN, from cells of slightly less and more volume with the shape and atoms relaxed, at 0 K", "program": "dft", "known_error": "In our tests of r²SCAN on nine mostly stiff crystals without moments, the gap's dE/d ln V was on average 1.0 eV from the measured one and its dE/dP 7 meV per GPa, though a soft crystal's error per GPa can be many times that."}, "notes": ["The slopes leave out spin–orbit coupling, which can change them."], "caution": "The crystal's structure or ground state is in some doubt; see the notes after the results.", "values": {"gap_slope_with_pressure_meV_per_GPa": 8.1, "gap_slope_with_log_volume_eV": -1.21, "least_direct_gap_slope_with_log_volume_eV": -1.21, "hydrostatic_bulk_modulus_GPa": 149}, "structure": {"cell": {"a": 10.638, "b": 5.369, "c": 5.138, "beta": 112.42}, "sites": [["La", "4i", 0.2344, 0, 0.7194], ["Pd", "2a", 0, 0, 0], ["Pt", "2d", 0, 0.5, 0.5], ["O", "4i", 0.3048, 0, 0.2145], ["O", "8j", 0.0805, 0.2487, 0.3144]], "relaxed_in": "r²SCAN", "starting_structure": "a calculated one from the Alexandria database"}, "ground_state": {"method": "r²SCAN", "program": "dft", "energy_above_hull_meV_per_atom": 58, "band_gap_eV": 0.97, "band_gap_with_spin_orbit_eV": 1.0, "magnetic_order": "none"}, "notes_on_the_results": {"notes": ["With 2% less and more volume (steps of 0.02 in ln V), and the shape and atoms relaxed, the pressure changes by +3.11 and −2.84 GPa, which is a bulk modulus of 149 GPa. Each 1% of volume changes a by 0.55%, b by 0.26% and c by 0.39%, and the angles too.", "The r²SCAN gap changes by +25 meV when squeezed and by −23 meV when stretched, so dE/d ln V is −1.21 eV and dE/dP is 8.1 meV per GPa.", "The gap stays direct, so the least direct gap has nearly the same slope.", "The remaining notes are on the crystal's structure and ground state.", "In our tests on compounds of Rh, Ir, Pd, Pt or Au with oxygen or a halogen, so narrow a gap in r²SCAN was typically 45 to 65% narrower than HSE06's, which may itself be too wide."]}, "run_times": {"this_property": ["r²SCAN relaxation in a fixed cell, 9 runs (10 atoms, 294 k-points): from 9 s (2 steps) to 17 s (4 steps) on 16 vCPUs (AMD EPYC), summing to 2.0 min.", "r²SCAN single point with band energies, 3 runs (10 atoms): from 12 s (72 k-points, bands at 78 k-points) to 18 s (180 k-points, bands at 76 k-points) on 4 vCPUs (AMD EPYC), summing to 47 s.", "Together these used 35 vCPU-minutes."]}}